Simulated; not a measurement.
{"formula": "Ba3BeON2", "space_group": "P4/mmm", "property": "orbital make-up of the electronic states", "method": {"name": "r²SCAN, with Löwdin's projections of the states", "program": "our DFT code", "known_error": "In our tests on 61 crystals, our DFT code and VASP agreed within 0.05 eV on a centre and 1 point on a share nine times in ten, but another choice of orbitals often changes a share by 10 to 60% of itself, and typically moves a centre by 0.1 eV, or by 0.3 for an early metal's d and 0.7 for a metal's p."}, "notes": ["Our DFT code projects the states on free atoms' orbitals, made orthogonal by Löwdin's method, and our own script averages over energy, so counts and shares are approximate.", "A shell's centre is the mean energy of the middle 80% of its filled states, over all its element's atoms, and its marks are the means around their 10% and 90% points. Its count includes its share of the bonds, so a formally empty shell has one too.", "What a shell has below the lowest energy that is counted, as in the 2s bands of N, O and F, is left out, so its count can be short.", "Energies are from the valence-band top, and states are counted down to −12 eV, or −17 for Ba 5p. A shell may have gaps between its marks, so its centre is a mean and needn't be a level. Weight in a distant band can pull a mark far out, and the centre too.", "The shares of the highest filled and the lowest empty state are means over any states that are degenerate with them. Those within 0.3 eV can differ, since a flatter band nearby can outweigh that state.", "The rest of the states lies in shells that aren't named, such as most elements' outer s, or in no orbital, as between the atoms. Most metals' empty p shells aren't projected on, so their neighbours' counts and shares take in part of that weight.", "The empty d shell of Ba is projected on for the shares, and not for the counts.", "The d shell of Ba is wide enough to take in part of the neighbours' states, so its weight in the filled states can be too high.", "These states are calculated without spin–orbit coupling, which would split Ba 5p."], "values": {"filled_shells": {"Ba 5p": {"electrons_per_atom": 5.9, "centre_eV": -12.74, "lower_mark_eV": -13.8, "upper_mark_eV": -11.7}, "O 2p": {"electrons_per_atom": 5.3, "centre_eV": -2.89, "lower_mark_eV": -3.4, "upper_mark_eV": -2.5}, "N 2p": {"electrons_per_atom": 4.6, "centre_eV": -1.55, "lower_mark_eV": -2.7, "upper_mark_eV": -0.4}}, "shares_within_0.3_eV_of_the_valence_band_top_percent": {"N 2p": 85, "Ba 5d": 8, "the rest": 7}, "shares_within_0.3_eV_of_the_conduction_band_bottom_percent": {"Ba 5d": 90, "N 2p": 7, "the rest": 3}, "shares_of_the_highest_filled_state_percent": {"N 2p": 91, "the rest": 8}, "shares_of_the_lowest_empty_state_percent": {"Ba 5d": 100}}, "structure": {"cell": {"a": 4.054, "c": 8.808}, "sites": [["Ba", "1a", 0, 0, 0], ["Ba", "2h", 0.5, 0.5, 0.2956], ["Be", "1b", 0, 0, 0.5], ["O", "1c", 0.5, 0.5, 0], ["N", "2g", 0, 0, 0.3244]], "relaxed_in": "r²SCAN", "starting_structure": "a calculated one, made by putting other elements into a structure from the Materials Project or the Crystallography Open Database and relaxing it with the learned potential PET-OMat"}, "ground_state": {"method": "r²SCAN", "program": "our DFT code", "energy_above_hull_meV_per_atom": 32, "magnetic_order": "none"}, "notes_on_the_results": {"notes": ["The highest energy at which Ba 5p holds most of the states is −11.14 eV, and the next band begins 7.45 eV above that.", "The remaining notes are on the crystal's structure and ground state.", "At its size, the gap in r²SCAN is typically 20 to 40% too narrow, by our tests, and can be under half the real one."]}, "run_times": {"this_property": ["Our DFT code, r²SCAN single point with density of states, 2 runs (7 atoms, 196 k-points, 1,372-point k-mesh for the density of states): 9 to 10 s each on 16 vCPUs (Intel Xeon).", "Of these, the runs added for the analysis of the shells (methods run: r²SCAN) used 2.7 vCPU-minutes.", "Of these, the runs added for the analysis of the band edges (methods run: r²SCAN) used 2.4 vCPU-minutes.", "A calculation may also rest on runs that weren't added for it."]}}